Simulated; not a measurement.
{"formula": "Na3NiSc2O6", "space_group": "C2/m", "property": "refractive index and optical absorption", "method": {"name": "r²SCAN+U by independent particles, moved to HSE06's gap, without excitons, local fields, phonons or spin–orbit coupling", "program": "dft", "known_error": "We have no test on magnets, and in our tests on 54 other crystals with direct gaps over 1.2 eV, it missed the refractive index measured below the gap by 3% on average."}, "notes": ["The onsets share the error of HSE06's gap. In our tests on 44 magnetic insulators of 3d metals, HSE06 missed the measured gap, mostly an edge of absorption, by 0.7 eV on average, and was usually too wide.", "The remaining notes are on the crystal's structure and ground state.", "In our tests on oxides, the gap in r²SCAN with a U missed measured ones by 0.5 eV on average, and was about as often too wide as too narrow.", "r²SCAN+U can choose the wrong magnetic order, or give one to a crystal that really has none."], "caution": "Some of these results are doubtful; see the notes after them.", "structure": {"cell": {"a": 5.297, "b": 9.313, "c": 5.638, "beta": 107.53}, "sites": [["Na", "2a", 0, 0, 0], ["Na", "4g", 0, 0.337, 0], ["Ni", "2d", 0, 0.5, 0.5], ["Sc", "4h", 0, 0.1698, 0.5], ["O", "4i", 0.2553, 0, 0.6932], ["O", "8j", 0.2353, 0.3357, 0.7096]], "relaxed_in": "r²SCAN+U (U = 2.4 eV on Ni)", "starting_structure": "a calculated one from the Alexandria database"}, "values": {"refractive_index_at_long_wavelengths": 2.01, "electronic_permittivity": 4.05, "refractive_index_at_589_nm": 2.17, "refractive_index_at_589_nm_by_polarisation": {"at 30° from c": 1.97, "at 6° from b": 2.18, "at 13° from a": 2.36}, "birefringence_at_long_wavelengths": 0.275, "birefringence_at_589_nm": 0.393, "abbe_number": null, "onset_of_direct_absorption_at_1_per_μm_eV": 2.19, "onset_above_band_gap_eV": 0.04, "onset_of_direct_absorption_at_10_per_μm_eV": 2.84, "direct_absorption_at_589_nm_per_μm": 0, "efficiency_of_an_ideal_solar_cell_0.5_μm_thick_by_direct_absorption_percent": 8.8}, "ground_state": {"method": "r²SCAN+U", "program": "dft", "energy_above_hull_meV_per_atom": 45, "magnetic_order": "antiferromagnetic", "kind_of_order_is_decided_in_this_method": false}, "notes_on_the_results": {"notes": ["Every transition is moved up by 1.39 eV, which makes the least direct gap 2.17 eV, as in HSE06. The band gap in HSE06 is 2.14 eV, and without phonons nothing is absorbed between the two.", "The transition across r²SCAN+U's least direct gap is forbidden or nearly so: its Kane energy 2|p|²/m is under 0.01 eV. No transition at that point up to 3.0 eV higher has a mean Kane energy of 1 eV.", "Some polarisation reaches 1 per μm at 2.17 eV, but from 2.31 to 2.77 eV none does, and only at 2.83 eV do they all. The first polarisation lies nearly perpendicular to the bc plane and the last at 49° from c, 35° apart. In between, the strongest absorption falls back to 0.00 per μm, at 2.47 eV.", "Up to 9 eV, the mean ε₂, smoothed by 0.1 eV, has peaks of 2.7 at 3.0 eV, 1.0 at 4.2 eV, 3.5 at 5.3 eV and 4.9 at 7.4 eV.", "The mean index rises by 0.1592 from 656 to 486 nm, for an Abbe number of 7.4, which doesn't count, since the crystal absorbs at or near those wavelengths.", "Sunlight (AM1.5G) offers 11.6 mA/cm² above the band gap of 2.14 eV, of which a film 500 nm thick on a mirror, with no reflection at its front, absorbs 5.2. With only the radiative loss of a perfect absorber with that gap, a film's efficiency would be 8.8%. That is as uncertain as the absorption near the edge.", "The shift exceeds the gap that it corrects, so the strength of the absorption near the edge is uncertain. Where that absorption is strong, the index is uncertain too, even at long wavelengths. In a magnet one shift for all transitions is crude, and those within an ion's own shell, which colour many such crystals, are missing.", "A weaker band lies below the main absorption, and the onset at 1 per μm may be either's.", "The remaining notes are on the crystal's structure and ground state.", "The magnetic order is undecided, since the lowest states are too close to rank with confidence.", "The gap depends on the order: in r²SCAN+U and on the same k-points, another state, with a net moment of 1.0 μB per formula unit, has a gap that is 0.19 eV narrower."]}, "run_times": {"this_property": ["HSE06 single point with band energies (24 atoms, 32 k-points, bands at 7 k-points, spin-polarised): 49 s on 16 vCPUs (AMD EPYC).", "r²SCAN+U single point with independent-particle optics (24 atoms, 144 k-points, 72-point k-mesh for the optics, 196 bands, k·p interpolation between the k-points, spin-polarised): 48 s on 16 vCPUs (AMD EPYC).", "r²SCAN+U single point with independent-particle optics (24 atoms, 144 k-points, 1 k-point for the optics, 60 empty bands, spin-polarised): 59 s on 16 vCPUs (Intel Xeon).", "Together these used 42 vCPU-minutes."]}}